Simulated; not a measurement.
{"formula": "C12H28N6NiO6", "space_group": "P-1", "property": "magnetic ground state among collinear orders", "method": {"name": "r²SCAN+rVV10", "program": "dft", "known_error": "On insulators without a U in our tests, it told rightly whether a magnet has a net moment or is an antiferromagnet in 124 of 135, missed measured ordered moments by 0.4 μB on average, and gave an order to 9 of 22 that really have none. Its competing phases and elements may have used any of our builds. Put on one zero, their energies agreed within 0.13 meV per atom in nine of ten, but about one magnetic run in fifty ended in another state."}, "notes": ["The moments are spins alone, and a site's is that within a sphere whose radius is about 0.4 of its atom's shortest bond.", "A label such as N1 counts that element's sites, in the structure's order.", "Without a U, the gap in r²SCAN+rVV10 of a compound with moments on an open d shell can be several times too narrow."], "caution": "Some of these results are doubtful; see the notes after them.", "structure": {"cell": {"a": 7.087, "b": 7.847, "c": 8.232, "alpha": 94.35, "beta": 113.47, "gamma": 99.64}, "sites": [["N", "2i", 0.1335, 0.2607, 0.2011], ["N", "2i", 0.1951, 0.1209, 0.8948], ["N", "2i", 0.2383, 0.8835, 0.1556], ["H", "2i", 0.0648, 0.4894, 0.2964], ["H", "2i", 0.0778, 0.3988, 0.9869], ["H", "2i", 0.1074, 0.1539, 0.774], ["H", "2i", 0.1538, 0.6575, 0.8765], ["H", "2i", 0.1742, 0.8577, 0.6659], ["H", "2i", 0.1641, 0.6424, 0.5763], ["H", "2i", 0.1417, 0.0343, 0.4406], ["H", "2i", 0.2874, 0.0418, 0.8775], ["H", "2i", 0.3106, 0.498, 0.1791], ["H", "2i", 0.3666, 0.1661, 0.6238], ["H", "2i", 0.3966, 0.3694, 0.9414], ["H", "2i", 0.4035, 0.3828, 0.4351], ["H", "2i", 0.4133, 0.1744, 0.3446], ["H", "2i", 0.4703, 0.2451, 0.117], ["Ni", "1a", 0, 0, 0], ["C", "2i", 0.0122, 0.6495, 0.7539], ["C", "2i", 0.0744, 0.7256, 0.6141], ["C", "2i", 0.2144, 0.3721, 0.0956], ["C", "2i", 0.2323, 0.1685, 0.4993], ["C", "2i", 0.31, 0.2499, 0.3711], ["C", "2i", 0.3355, 0.2815, 0.0146], ["O", "2i", 0.1049, 0.2699, 0.5441], ["O", "2i", 0.2284, 0.8027, 0.2773], ["O", "2i", 0.3937, 0.8847, 0.1191]], "relaxed_in": "r²SCAN+rVV10", "starting_structure": "a measured one from the Crystallography Open Database"}, "values": {"magnetic_order": "ferromagnetic", "kind_of_order_is_decided_in_this_method": false, "net_moment_μB_per_formula_unit": 2.0, "magnetisation_T": 0.057, "site_moments_μB": {"N1": 0.05, "N3": 0.04, "Ni": 1.55}, "list_of_orders": [{"order": "spins opposed in all of the Ni–Ni pairs at 7.09 Å, all at 7.85 Å and all at 8.23 Å", "energy_meV_per_magnetic_atom": -1.0}, {"order": "spins opposed in all of the Ni–Ni pairs at 7.09 Å, all at 7.85 Å and none at 8.23 Å", "energy_meV_per_magnetic_atom": -0.8}, {"order": "spins opposed in none of the Ni–Ni pairs at 7.09 Å, all at 7.85 Å and none at 8.23 Å", "energy_meV_per_magnetic_atom": -0.7}, {"order": "spins opposed in all of the Ni–Ni pairs at 7.09 Å, none at 7.85 Å and none at 8.23 Å", "energy_meV_per_magnetic_atom": -0.7}, {"order": "parallel spins", "energy_meV_per_magnetic_atom": 0}]}, "ground_state": {"method": "r²SCAN+rVV10", "program": "dft", "energy_above_hull_meV_per_atom": 266}, "notes_on_the_results": {"notes": ["By their coarse meshes of k-points, the list's energies can be several meV off.", "The magnetic order is undecided, since the lowest states are too close to rank with confidence. One of them has opposed spins and no net moment, and the values are for another. The spins lie 7.1 Å or more apart and hardly couple, so they would be paramagnetic at all but the lowest temperatures.", "No state is clearly lower than this one, of those found from nine collinear starts. The list's distances and energies, per Ni, are from rougher runs with fewer k-points, on the structure relaxed from parallel spins. With the full k-points, and relaxed only where that promised a gain, the best other state lies 0.9 meV per Ni lower. That is so slight that parallel spins are shown by convention. The gap depends on the order: in r²SCAN+rVV10 and on the same k-points, another state, with opposed spins and no net moment, has a gap that is 0.12 eV wider. The list leaves out further states, from −0.4 up.", "Other spin states of Ni were relaxed from the one that is given, of a net 2 μB per Ni, with any net moment held. They kept its symmetry, so another distortion could lower them. The state without spin polarisation lies 148 meV per Ni higher."]}}